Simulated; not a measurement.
{"formula": "Bi4Ta2O11", "space_group": "P-1", "property": "point defect", "of": {"defect": "interstitial Ta"}, "method": {"name": "HSE06 supercell at one k-point, with the atoms held where r²SCAN left them after a search in PBEsol, and corrected for its size", "program": "VASP 6.6.1, with our DFT code for the band gap and the permittivities, and pydefect 0.10.1 for the correction", "known_error": "This sort of defect wasn't checked systematically, but donors' levels deeper than 0.1 eV were 0.3 eV from measured ones on average, and anion vacancies' 0.5 eV."}, "notes": ["Charges from +5 to +1 were calculated, in a supercell of 68 atoms whose images lie 10.1 Å apart. There, at one mean-value k-point, away from Γ, VASP relaxed 13 defect structures with PBEsol, and then, with r²SCAN, the best at each charge that the defect held. A relaxation stops, often at its first step in the second functional, once it is predicted to gain under 4 meV more in the first or 8 meV in the second, and that gain is counted. One that runs out of steps may have up to 50 meV left. The size correction (after Kumagai and Oba) uses a static permittivity of 33 to 89 by axis.", "Only its likeliest places were calculated, so a lower one may have been missed. Only the nearest neighbours are listed, so longer bonds may be left out.", "In such a compound of Bi and Ta, HSE06's gap may be too wide as well as too narrow, and the levels' depths err with it.", "The remaining notes are on the crystal's structure and ground state.", "With spin–orbit coupling a gap in r²SCAN is usually too narrow, so it needn't be nearer the real one than the gap without."], "caution": "Some of these results are doubtful; see the notes after them.", "structure": {"cell": {"a": 6.613, "b": 7.668, "c": 9.942, "alpha": 79.01, "beta": 89.57, "gamma": 89.87}, "sites": [["Bi", "2i", 0.0679, 0.0488, 0.3169], ["Bi", "2i", 0.1096, 0.5459, 0.3317], ["Bi", "2i", 0.2491, 0.8732, 0.023], ["Bi", "2i", 0.2644, 0.3749, 0.0196], ["Ta", "2i", 0.4105, 0.2024, 0.6906], ["Ta", "2i", 0.4155, 0.703, 0.6865], ["O", "2i", 0.0408, 0.0875, 0.1049], ["O", "2i", 0.0947, 0.6131, 0.118], ["O", "2i", 0.1316, 0.2576, 0.651], ["O", "2i", 0.1315, 0.6565, 0.673], ["O", "2i", 0.2832, 0.2691, 0.2623], ["O", "2i", 0.2862, 0.8542, 0.2629], ["O", "2i", 0.3428, 0.9464, 0.713], ["O", "2i", 0.3884, 0.1754, 0.8947], ["O", "2i", 0.4123, 0.6335, 0.9014], ["O", "2i", 0.4821, 0.4537, 0.685], ["O", "2i", 0.4941, 0.7823, 0.4998]], "relaxed_in": "r²SCAN", "starting_structure": "a calculated one from the Materials Project"}, "values": {"host_band_gap_eV": 4.06, "stable_charges": null, "transition_levels": [{"charges": "+5/+3", "above_valence_band_eV": 2.55, "below_conduction_band_eV": 1.51}, {"charges": "+3/+1", "above_valence_band_eV": 3.18, "below_conduction_band_eV": 0.87}, {"charges": "+1/0", "above_valence_band_eV": null, "below_conduction_band_eV": null}]}, "ground_state": {"method": "r²SCAN", "program": "our DFT code", "energy_above_hull_meV_per_atom": 0, "magnetic_order": "none"}, "notes_on_the_results": {"notes": ["VASP then ran HSE06 on five of the defect's structures and on the perfect cell, with the atoms held. Those are the states that were stable in r²SCAN or might become so, and the hybrid hasn't tested any other charge. The valence-band top is the perfect cell's highest level, moved by r²SCAN's step from its k-point to the true top, and the gap of 4.1 eV is HSE06's by our DFT code. These values leave out spin–orbit coupling, which narrows the ground state's gap by 0.38 eV.", "The study in r²SCAN has these doubts. No charge more negative than +1 was calculated. The defect may rearrange again to take more carriers, so which of those are stable isn't known. The hybrid ran only on its structures, so a level beside a charge of 0 isn't settled here either.", "As the Fermi level rises through the gap, the defect's charge seems to go from +5 to +3, then +1, then 0. (+5/+3) lies 2.55 eV above the valence-band top and 1.51 eV below the conduction-band bottom. It takes more than one electron at once, but there the charge +4 lies 0.07 eV higher, so near that a negative U isn't shown. (+3/+1) lies 3.18 eV above the valence-band top and 0.87 eV below the conduction-band bottom. It takes more than one electron at once (negative U), and there the charge +2 lies 0.28 eV higher. (+1/0) isn't settled: at a charge of 0, its electron might trap itself in so polar a crystal, and no distortion that would trap it was calculated. It isn't known whether the defect can turn negative.", "Counting from the valence-band top, the study from r²SCAN's energies, in the same gap, has (+5/+4) at 2.46 eV; (+4/+3) at 2.53 eV; (+3/+1) at 3.15 eV; (+1/0) not settled. Not all of that study's levels are settled.", "At a charge of +3, it has 5 O at 1.91 to 2.09 Å, and one Bi atom has moved 0.8 Å away from it. At a charge of +1, it has 5 O at 1.95 to 2.18 Å, and one Bi atom has moved 0.9 Å away from it. At a charge of +5, it has 7 O at 1.99 to 2.33 Å, and one Bi atom has moved 1.0 Å away from it.", "Where Ta has a partly filled d or f shell, its levels are less sure, since its structures and spins are r²SCAN's, and a hybrid too can misplace such a shell. At a charge of +5 the correction for the cell's size is 1.0 eV. It takes the charge as a point, and hasn't been tested here at so high a charge, so what rests on that state is less sure than usual.", "The remaining notes are on the crystal's structure and ground state.", "The ground state's band edges weren't searched for again with spin–orbit coupling, so its gap with that may be too wide.", "Without spin–orbit coupling, a wide gap in r²SCAN of an oxide of Bi is typically within about 10% of the measured edge of absorption."]}, "run_times": {"this_property": ["Our DFT code, r²SCAN single point (34 atoms, 18 k-points): 9 s on 16 vCPUs (AMD EPYC).", "Our DFT code, HSE06 single point with band energies (34 atoms, 18 k-points, bands at 2 k-points): 4.4 min on 16 vCPUs (AMD EPYC).", "Our DFT code, r²SCAN single point with band energies (34 atoms, 48 k-points, bands at 4 k-points): 16 s on 16 vCPUs (AMD EPYC).", "Our DFT code, r²SCAN DFPT Γ-point phonons, permittivity and Born charges with their ground state (34 atoms, 18 k-points, further k-points of its own for the field's response): 2.5 min on 16 vCPUs (AMD EPYC).", "pydefect, finite-size charge corrections, 23 runs: 2 to 4 s each on 4 vCPUs, summing to 55 s.", "Its runs, timed or not, include those on the perfect crystal, and the semilocal search for the defect's structures."]}}